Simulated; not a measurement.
{"formula": "AlZr4N2S", "space_group": "P-6m2", "property": "plasma frequency and Fermi velocity", "method": {"name": "r²SCAN", "program": "The DFT code and BoltzTraP2 26.3.1", "known_error": "In our tests on 28 metals, its plasma frequencies missed the measured ones by 13% in the median and were mostly too high, most of all in the magnets Fe and FeSn, at 1.7 and 2.6 times the measured."}, "notes": ["BoltzTraP2 interpolated the bands from 2240 irreducible k-points. The sums over the Fermi surface are at 300 K, without spin–orbit coupling. The plasma frequency is Drude's, unscreened. All electrons are taken to have one mean free path λ, which isn't calculated. Correlations that make electrons heavier are left out."], "structure": {"cell": {"a": 3.313, "c": 13.204}, "sites": [["Al", "1a", 0, 0, 0], ["Zr", "2g", 0, 0, 0.3615], ["Zr", "2h", "1/3", "2/3", 0.1741], ["N", "2i", "2/3", "1/3", 0.266], ["S", "1d", "1/3", "2/3", 0.5]], "relaxed_in": "r²SCAN", "starting_structure": "a calculated one from the Open Quantum Materials Database"}, "values": {"plasma_frequency_eV": 3.96, "rms_fermi_velocity_1e5_m_per_s": 5.25, "resistivity_times_mean_free_path_1e-16_ohm_m2": 17.3, "lowest_plasma_frequency_eV": 2.56, "highest_plasma_frequency_eV": 4.5, "resistivity_times_mean_free_path_along_best_axis_1e-16_ohm_m2": 13.6, "resistivity_times_mean_free_path_along_worst_axis_1e-16_ohm_m2": 37.5}, "ground_state": {"method": "r²SCAN", "program": "dft", "energy_above_hull_meV_per_atom": 81, "magnetic_order": "none"}, "notes_on_the_results": {"notes": ["The plasma frequency is 4.50 eV in the ab plane and 2.56 along c, with a root mean square of 3.96. On their own k-mesh, these sums have 0.34 states per eV and atom at the Fermi level.", "The resistivity times λ is 13.6 × 10⁻¹⁶ Ω m² in the ab plane and 37.5 along c, with a harmonic mean of 17.3."]}, "run_times": {"this_property": ["r²SCAN single point with band energies, 2 runs (8 atoms, 432 k-points): 11 s (bands at 72 k-points) and 16 s (bands at 132 k-points) on 4 vCPUs (AMD EPYC).", "r²SCAN single point with band energies, 7 runs (8 atoms, 432 k-points): from 10 s (bands at 320 k-points) to 36 s (bands at 2,240 k-points) on 16 vCPUs (AMD EPYC), summing to 1.9 min.", "BoltzTraP2, band interpolation and Boltzmann transport, 5 runs (8 atoms, 5 bands): from 3 s (132 irreducible k-points) to 47 s (2,240 irreducible k-points) on 4 vCPUs (AMD EPYC), summing to 70 s.", "Together these used 36 vCPU-minutes."]}}